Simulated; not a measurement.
{"formula": "Yb3Pd5", "space_group": "Cmcm", "property": "a calculation that gave no result", "of": {"calculation": "relaxation and ground state"}, "method": {"name": "r²SCAN", "program": "dft"}, "structure": {"cell": {"a": 9.068, "b": 7.093, "c": 9.198}, "sites": [["Yb", "4c", 0, 0.0798, 0.25], ["Yb", "8e", 0.2908, 0, 0], ["Pd", "4c", 0, 0.4928, 0.25], ["Pd", "8f", 0, 0.2073, 0.5365], ["Pd", "8g", 0.2285, 0.7687, 0.25]], "relaxed_in": null, "starting_structure": "a calculated one from the Open Quantum Materials Database"}, "notes_on_the_results": {"notes": ["The electrons settled in another state when the bands were calculated."]}, "run_times": {"relaxation_and_ground_state": ["r²SCAN single point, 2 runs (16 atoms): 18 s (108 k-points, light settings) and 40 s (32 k-points, spin-polarised) on 4 vCPUs (AMD EPYC).", "r²SCAN single point, 11 runs (spin-polarised): from 20 s (16 atoms, 108 k-points, light settings) to 2.0 min (16 atoms, 294 k-points) on 16 vCPUs (AMD EPYC), summing to 11 min.", "r²SCAN relaxation, with its SCF unconverged, 3 runs (16 atoms, spin-polarised): from 2.7 min (144 k-points) to 51 min (144 k-points, 6 steps) on 16 vCPUs (AMD EPYC), summing to 59 min.", "r²SCAN relaxation, with its SCF unconverged, 3 runs (16 atoms, 294 k-points, spin-polarised): from 40 min (4 steps) to 96 min (3 steps) on 32 vCPUs (AMD EPYC), summing to 3.6 h.", "r²SCAN relaxation, 3 runs (16 atoms, spin-polarised): from 6.5 min (63 k-points, 6 steps) to 25 min (144 k-points, 9 steps) on 16 vCPUs (AMD EPYC), summing to 46 min.", "r²SCAN relaxation (16 atoms, 294 k-points, spin-polarised, 5 steps): 41 min on 32 vCPUs (AMD EPYC).", "r²SCAN single point (16 atoms, 32 k-points, spin-polarised): 3.4 min on 4 vCPUs (AMD EPYC).", "r²SCAN single point, 11 runs (spin-polarised, light settings): from 71 s (16 atoms, 108 k-points) to 56 min (32 atoms, 54 k-points) on 16 vCPUs (AMD EPYC), summing to 2.2 h.", "r²SCAN single point, 5 runs (spin-polarised): from 12 min to 2.8 h (both of those: 16 atoms, 294 k-points) on 32 vCPUs, summing to 4.7 h.", "r²SCAN single point, with its SCF unconverged (16 atoms, 294 k-points, spin-polarised): 5.9 min on 16 vCPUs (AMD EPYC).", "r²SCAN relaxation, 2 runs (16 atoms, 294 k-points, spin-polarised, 4 steps): 2.1 to 2.8 min each on 16 vCPUs (AMD EPYC).", "r²SCAN single point with band energies, with its SCF unconverged, 2 runs (16 atoms, 294 k-points, bands at 147 k-points, spin-polarised): 15 to 23 min each on 16 vCPUs (AMD EPYC).", "r²SCAN single point with band energies (16 atoms, 294 k-points, bands at 147 k-points, spin-polarised): 45 min on 32 vCPUs (AMD EPYC).", "r²SCAN single point with band energies (16 atoms, 294 k-points, bands at 147 k-points, spin-polarised): 2.9 min on 16 vCPUs (AMD EPYC).", "Together these used 393 vCPU-hours."]}}